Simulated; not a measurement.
{"formula": "Ca2Au3Al", "space_group": "Fmmm", "property": "orbital make-up of the electronic states", "method": {"name": "r²SCAN, with Löwdin's projections of the states", "program": "our DFT code", "known_error": "In our tests on 61 crystals, our DFT code and VASP agreed within 0.05 eV on a centre and 1 point on a share nine times in ten, but another choice of orbitals often changes a share by 10 to 60% of itself, and typically moves a centre by 0.1 eV, or by 0.3 for an early metal's d and 0.7 for a metal's p."}, "notes": ["Our DFT code projects the states on free atoms' orbitals, made orthogonal by Löwdin's method, and our own script averages over energy, so counts and shares are approximate.", "A shell's centre is the mean energy of the middle 80% of its filled states, over all its element's atoms, and its marks are the means around their 10% and 90% points. Its count includes its share of the bonds, so a formally empty shell has one too.", "Energies are from the Fermi level, and states are counted down to −12 eV, or −17 for Al 3p. A shell may have gaps between its marks, so its centre is a mean and needn't be a level. Weight in a distant band can pull a mark far out, and the centre too.", "Densities of states are of both spins, and are converged to about 5%, except beside narrow peaks and in dips. Those at the Fermi level are averaged over about 0.1 eV, so beside a steep edge they take in its tail.", "The rest of the states lies in shells that aren't named, such as most elements' outer s, or in no orbital, as between the atoms. Most metals' empty p shells aren't projected on, so their neighbours' counts and shares take in part of that weight.", "The empty d shell of Ca is projected on for the shares, and not for the counts.", "The d shell of Ca is wide enough to take in part of the neighbours' states, so its weight at the Fermi level can be too high.", "These states are calculated without spin–orbit coupling, which would split Au 5d."], "caution": "The crystal's structure or ground state is in some doubt; see the notes after the results.", "values": {"filled_shells": {"Au 5d": {"electrons_per_atom": 9.8, "centre_eV": -4.69, "lower_mark_eV": -5.8, "upper_mark_eV": -3.5}, "Al 3p": {"electrons_per_atom": 2.7, "centre_eV": -2.58, "lower_mark_eV": -5.8, "upper_mark_eV": -0.2}}, "states_at_the_fermi_level_per_eV_per_atom": 0.54, "mean_states_per_eV_per_atom_in_ranges_from_the_fermi_level": {"−1.5 to 0 eV": 0.36, "−0.3 to 0 eV": 0.59, "0 to 0.3 eV": 0.39, "0 to 1.5 eV": 0.45}, "shares_at_the_fermi_level_percent": {"Al 3p": 35, "Ca 3d": 26, "Au 5d": 7, "the rest": 32}, "states_at_the_fermi_level_per_eV_per_atom_of_its_element": {"Ca 3d": 0.43, "Au 5d": 0.077, "Al 3p": 1.14}}, "structure": {"cell": {"a": 7.328, "b": 9.242, "c": 15.832}, "sites": [["Ca", "8f", 0.25, 0.25, 0.25], ["Ca", "8g", 0.2406, 0, 0], ["Au", "8i", 0, 0, 0.1741], ["Au", "16m", 0, 0.2346, 0.412], ["Al", "8i", 0, 0, 0.3328]], "relaxed_in": "r²SCAN", "starting_structure": "a calculated one from the Alexandria database"}, "ground_state": {"method": "r²SCAN", "program": "our DFT code", "energy_above_hull_meV_per_atom": 60, "magnetic_order": "none"}, "notes_on_the_results": {"notes": ["Within 1.5 eV of the Fermi level the density of states, per eV and atom and averaged over about 0.1 eV, is highest (0.63) at −0.10 eV. Within 1.5 eV of the Fermi level it is lowest (0.25) at the lower end of that range.", "The remaining notes are on the crystal's structure and ground state.", "Another structure of this formula, one built by analogy with a form of Sm₂Ag₃Al, in space group Cm, lies 42 meV per atom below the crystal."]}, "run_times": {"this_property": ["Our DFT code, r²SCAN single point with density of states, 2 runs (12 atoms, 7×7×7 k-mesh, 12×12×12 k-mesh for the density of states): 48 to 95 s each on 16 vCPUs (Intel Xeon).", "Of these, the runs added for the analysis of the shells (methods run: r²SCAN) used 13 vCPU-minutes.", "Of these, the runs added for the analysis of the Fermi level (methods run: r²SCAN) used 25 vCPU-minutes.", "A calculation may also rest on runs that weren't added for it."]}}